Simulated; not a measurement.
{"fragment": "SiOH", "formula": "SiHO", "face": "Mo₅Si₃(110)", "about": "Part of a network of reactions for the thermal atomic layer deposition of Mo5Si3 on itself. The slab was cut from the crystal at rev-vdW-DF2's lattice (a = 9.661, c = 4.905 Å), and is 6.8 Å thick, with its lowest 39% of atoms held and Si outermost. In rev-vdW-DF2 it had the lowest surface energy of 18 endings of 3 low-index faces that aren't polar, each in its smallest cell, at chemical potentials midway between those of the film's equilibria with its two neighbouring solids. In rev-vdW-DF2's tests of this slab with Cl, CO and an adatom, a finer k-mesh than the energies' moved an energy of adsorption by up to 0.01 eV (0.7%), a wider cell (where the site was the same) by 0.010 eV (0.5%), and more held layers by 0.11 eV (5.8%), where the percentages are of those energies' mean size.", "method": "Plane-wave PAW DFT. rev-vdW-DF2 made the structures and vibrations, from starts that learned potentials proposed, and r²SCAN+rVV10, optB88-vdW and RPBE are single points on those structures. optB88-vdW is close kin to rev-vdW-DF2, so their agreement shows little, and RPBE has no dispersion, so it binds large fragments too weakly. A star marks what is adsorbed. Each fragment is alone in its cell on a clean face, where a film that grows is crowded and rough. Energies are electronic, with no zero-point energy unless they say so. The slab is Mo30Si24, with its lowest 21 atoms held, in a cell of 1.01 nm² by 22.5 Å, with a dipole correction. Its k-mesh is 2×2 shifted for structures and 3×3 for energies, which are extrapolated from a Gaussian smearing of 0.2 eV. Each energy had a search for lower electronic states. rev-vdW-DF2's also tested for a magnet, and the other methods have spin only where it found one. Free molecules and solids were relaxed in rev-vdW-DF2 too, in cells and meshes of their own, and each method has one cutoff for them and the slab. Atoms count as bonded within 1.22 times the sum of their covalent radii plus 0.1 Å, and hollows of different stacking aren't told apart. Wavenumbers are with the slab held still, so by the reduced mass the stretch of a bond to one of its atoms is too low, by up to about half where that atom is much the lighter.", "search": "The learned potential PET-MAD relaxed 40 starts, which were made by docking it at random sites. It then tried 16 changes to the lowest. Another learned potential relaxed 96 more starts. DFT relaxed 3 of the proposed structures.", "known_errors": ["Against 9 binding energies of H, O and small molecules on Ru, Rh and Ir, derived from measurements, the mean absolute error was 0.33 eV (29% of the mean size) in rev-vdW-DF2, 0.49 (43%) in r²SCAN+rVV10, 0.33 (29%) in optB88-vdW and 0.29 (25%) in RPBE. In rev-vdW-DF2, all of them were too strong. RPBE's error is mostly that of NH₃ and two alkanes, which it binds too weakly or not at all. In rev-vdW-DF2, 7 differences between them of over 0.2 eV (0.61 on average) were 25% off, and 100% had the right sign. So rev-vdW-DF2 missed our pass mark (0.2 eV and 25%, with differences under 50% off and 85% right in sign). Trends between faces are barely tested. No measured case had a halogen, a precursor or a large ligand, or was on Mo or a compound.", "A random 75 early fragments were searched again, about three times as hard and from another seed. In rev-vdW-DF2 that found a state over 0.1 eV lower (3% of a mean formation energy) in 6 of them, by at most 0.8 eV. The larger ones among them had had about 50 to 65 starts on PET-MAD, where later ones have 112."], "first_starts_that_became_something_else_on_PET-MAD": {"OH* + Si*": 4}, "formation_energy_eV": {"reaction": "H2O(g) + SiH4(g) → SiOH* + 2.5 H2(g)", "rev-vdW-DF2": -1.38, "r²SCAN+rVV10": -1.4, "optB88-vdW": -1.34, "RPBE": -0.87, "range": "0.53 eV, 42% of their mean size (0.06 eV without RPBE)", "signs": "agree"}, "in_rev-vdW-DF2": {"bonded": "Si to 2 Mo and 1 Si", "bonds_to_the_slab_Å": {"Si3–Mo(s)": [2.4, 2.41], "Si3–Si(s)": [2.78]}, "own_bonds_Å": {"O1–H2": 0.97, "O1–Si3": 1.65}, "bader_charge_e": 0.03, "bader_charges_e": {"O1": -1.38, "H2": 0.58, "Si3": 0.82}, "work_function_eV": {"clean": 4.92, "with_it": 4.58}, "d_band_centre_of_the_bonded_atoms_when_clean_eV": -0.32, "largest_move_of_a_slab_atom_Å": 0.18, "wavenumbers_cm-1": "46 114 170 273 289 321 769 895 3692", "poses_and_their_eV_above_it_on_the_structures_mesh": [["Si to 2 Mo and 1 Si", 0.0], ["Si to 1 Mo and 2 Si", 0.4], ["Si to 3 Mo and 3 Si", 0.62]], "structure_Å": "O1 0.00 0.00 2.56; H2 0.44 0.75 2.99; Si3 0.42 -0.32 1.00; Si(s) -1.05 1.05 -0.92; Mo(s) 1.75 0.42 -0.86; Mo(s) -0.21 -1.70 -0.86"}, "run_times": ["a search for a fragment's poses with the learned potential PET-MAD (57 atoms): 101 s on 16 vCPUs (Intel Xeon).", "relaxations with a learned potential, and not DFT (57 atoms): 17 s on one shared H100.", "rev-vdW-DF2 relaxation of a slab, 4 runs (54 to 57 atoms): 20 to 81 s each on 16 vCPUs (AMD EPYC, Intel Xeon).", "rev-vdW-DF2 single point on a slab, with a search for lower electronic states, 3 runs (54 to 57 atoms): 14 to 226 s each on 16 vCPUs (AMD EPYC, Intel Xeon).", "r²SCAN+rVV10 single point on a slab, with a search for lower electronic states, 2 runs (54 to 57 atoms): 105 to 106 s each on 16 vCPUs (Intel Xeon).", "optB88-vdW single point on a slab, with a search for lower electronic states, 2 runs (54 to 57 atoms): 19 to 41 s each on 16 vCPUs (AMD EPYC).", "RPBE single point on a slab, with a search for lower electronic states, 2 runs (54 to 57 atoms): 16 to 24 s each on 16 vCPUs (AMD EPYC, Intel Xeon).", "rev-vdW-DF2 force constants of an adsorbate by finite differences in the DFT code (57 atoms): 184 s on 16 vCPUs (AMD EPYC)."]}